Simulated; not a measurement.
{"material": "amorphous Ge₁₉Sn₁₅Te₆₆", "family": "selector and phase-change alloys", "design": {"base": "Te", "second": "Sn", "second_percent": 15, "third": "Ge", "third_percent": 19, "fourth": null, "fourth_percent": 0}, "nominal_atomic_percent": {"Ge": 19.0, "Sn": 15.0, "Te": 66.0}, "method": "One cell of this glass, which learned potentials quenched from the melt and DFT then relaxed. One cell's values scatter about the glass's. The melts were cooled under a load, which was chosen to bring six trial glasses near their measured densities. So fast a quench leaves more disorder than a real glass has, and the composition may really crystallise or unmix. VASP then calculated the cells in r²SCAN+rVV10 at one k-point, without spin. A cell counts as relaxed if no force is over 0.15 eV/Å. A learned potential proposes how the ions follow a strain or a field, and directions in which it slides are pinned. That can leave one cell's modulus a fifth too high. The moduli are Voigt's averages, an upper bound. Neighbours are counted within 0.4 Å of the sum of their covalent radii but not across four-membered rings, and their means are over the atoms. The mean bond length averages each kind of bond's median. The formation energy is from the elements' crystals and molecules, whose runs had their own cutoff and k-meshes, with no correction. The electrons' responses are plain r²SCAN's. The spectrum is of independent electrons on a finer mesh, with the empty bands raised by HSE06's shift. Tauc's line is fitted where α is 100,000 to 400,000 per cm. The index is at 1550 nm, from that spectrum alone. The index leaves out the defects' absorption, below the Tauc gap or under 0.25 eV in r²SCAN. A nearly gapless cell's index can be a fifth from the others'.", "check_against_measurements": {"summary": "Against measurements on chalcogenide films and glasses, this method's mean error, and its root-mean-square error in a change, were: density 3% low and 4% (32 cases, and 1 with no value); Young's modulus 14% low and 20% (32 cases); index 7% high and 11% (18 cases); dielectric constant κ 4% high and 24% (8 cases, and 2 with no value); Tauc gap 22% low and 29% (27 cases). Over amorphous materials of all sorts, they were 1% high and 2% for 50 bond lengths, and 1% high and 13% for 53 coordination numbers. Between like materials the Tauc gap did no better than predicting no change. There were too few cases to judge dielectric constant κ. No formation energy or thermal conductivity was compared.", "properties": {"density": {"bar": "met", "least_change_taken_as_resolved": "10%"}, "Young's modulus": {"bar": "missed, with an error in a change of 20%, against a bar of 13% and 44% for predicting no change", "least_change_taken_as_resolved": "22%"}, "refractive index": {"bar": "missed, with an error in a change of 11%, against a bar of 3.5% and 22% for predicting no change", "least_change_taken_as_resolved": "13%"}, "mean bond length": {"bar": "missed, with an error in a change of 2.7% among films, against a bar of 2% and 22% for predicting no change", "least_change_taken_as_resolved": "4%"}, "mean coordination number": {"bar": "missed, with an error in a change of 13% (15% among films), against a bar of 10% and 69% for predicting no change", "least_change_taken_as_resolved": "17%"}}, "failed": {"Tauc gap, between like materials": "an error in a change of 29%, against a bar of 9% and 24% for predicting no change"}}, "atoms_in_the_cell": {"Ge": 19, "Sn": 15, "Te": 66}, "density_g_per_cm3": 5.822, "youngs_modulus_gpa": 23.997, "mean_coordination": 2.86, "mean_bond_length_angstrom": 2.861, "formation_energy_ev_per_atom": -0.012, "bulk_modulus_gpa": 22.707, "shear_modulus_gpa": 9.063, "failures": [], "structure_from_the_learned_potential": {"cubic_cell_side_angstrom": 14.841, "positions_angstrom": {"Ge": [[12.789, 5.963, 6.694], [3.697, 3.974, 13.432], [2.866, 0.014, 13.537], [11.194, 7.043, 14.404], [9.168, 12.56, 4.481], [3.86, 0.519, 7.646], [14.723, 10.058, 8.618], [12.803, 14.588, 0.766], [5.514, 13.939, 3.664], [6.623, 10.039, 4.996], [11.302, 14.771, 6.96], [12.437, 10.471, 0.832], [0.61, 12.054, 12.327], [11.265, 14.041, 11.503], [12.574, 3.003, 9.165], [8.066, 12.852, 11.906], [11.515, 10.092, 11.75], [6.531, 4.785, 8.063], [1.706, 10.826, 5.587]], "Sn": [[12.005, 7.098, 3.264], [13.744, 6.626, 11.193], [2.19, 10.767, 1.392], [0.726, 1.694, 14.143], [4.322, 6.946, 0.687], [0.091, 14.079, 6.814], [7.403, 12.803, 7.89], [8.673, 14.105, 0.379], [12.584, 3.263, 3.015], [0.876, 3.208, 6.854], [9.895, 5.947, 9.913], [7.459, 4.789, 12.915], [4.344, 3.124, 4.81], [0.669, 6.828, 1.724], [12.934, 10.712, 5.05]], "Te": [[0.189, 12.523, 14.821], [12.913, 1.141, 13.256], [8.899, 14.786, 5.889], [10.308, 8.768, 1.489], [10.022, 4.848, 3.817], [4.615, 1.807, 12.399], [6.204, 1.275, 0.528], [7.604, 7.754, 3.755], [4.716, 3.952, 1.107], [11.735, 4.267, 11.421], [6.205, 0.13, 9.595], [10.646, 1.079, 9.227], [0.315, 8.744, 6.185], [9.026, 10.637, 6.241], [5.387, 10.693, 9.031], [6.684, 1.421, 3.297], [6.61, 8.545, 1.008], [9.627, 12.142, 9.982], [11.079, 12.532, 14.046], [7.09, 8.798, 10.695], [2.301, 1.049, 5.267], [2.191, 2.652, 9.456], [14.199, 9.225, 2.668], [4.533, 12.174, 0.256], [12.388, 12.463, 7.508], [14.263, 5.222, 4.593], [3.001, 5.277, 6.542], [1.869, 14.064, 11.121], [12.997, 1.301, 5.581], [3.776, 10.054, 4.081], [0.313, 12.57, 4.211], [10.494, 2.999, 14.833], [10.957, 4.244, 7.341], [3.088, 7.27, 3.512], [4.869, 6.102, 12.495], [11.369, 12.622, 3.171], [13.167, 5.389, 0.774], [13.402, 11.907, 10.796], [11.998, 8.382, 9.65], [10.563, 0.989, 1.983], [7.949, 7.488, 8.182], [2.291, 4.333, 2.596], [8.446, 11.148, 13.868], [2.0, 11.857, 7.967], [14.649, 5.756, 8.523], [5.81, 9.863, 13.283], [7.828, 3.743, 10.211], [4.983, 13.097, 6.045], [8.936, 7.27, 12.447], [1.449, 8.427, 10.12], [5.782, 6.032, 4.957], [13.197, 8.801, 13.577], [1.161, 4.431, 13.488], [3.347, 13.865, 2.207], [14.735, 1.018, 9.843], [8.784, 4.765, 1.33], [8.803, 0.449, 12.488], [7.236, 12.196, 2.683], [4.11, 5.298, 9.105], [1.991, 8.222, 14.416], [2.572, 10.426, 11.696], [11.348, 8.055, 6.016], [5.516, 12.974, 11.434], [5.408, 8.651, 7.084], [5.995, 2.128, 7.013], [14.825, 1.334, 1.997]]}}, "structure_relaxed_by_dft": {"cubic_cell_side_angstrom": 14.893, "positions_angstrom": {"Ge": [[12.823, 5.92, 6.769], [3.75, 3.987, 13.5], [3.039, 14.865, 13.552], [11.584, 7.236, 14.269], [9.225, 12.586, 4.525], [3.787, 0.786, 7.934], [14.659, 10.121, 8.504], [12.78, 14.647, 0.571], [5.585, 13.865, 3.747], [6.688, 10.024, 5.002], [11.33, 14.727, 7.006], [12.539, 10.602, 0.928], [0.68, 12.206, 12.316], [11.324, 14.095, 11.627], [12.619, 2.938, 9.256], [8.081, 12.897, 11.911], [11.615, 10.396, 11.855], [6.555, 4.884, 8.214], [1.668, 10.846, 5.531]], "Sn": [[12.112, 7.07, 3.228], [13.639, 6.872, 11.273], [2.145, 10.759, 1.322], [0.775, 1.54, 14.129], [4.261, 7.053, 0.76], [0.055, 14.111, 6.728], [7.357, 12.729, 7.928], [8.473, 14.28, 0.357], [12.565, 3.137, 3.032], [0.841, 3.266, 7.027], [9.962, 5.92, 10.033], [7.434, 4.819, 13.025], [4.379, 3.116, 4.875], [0.701, 6.844, 1.687], [12.939, 10.666, 4.983]], "Te": [[0.319, 12.742, 14.812], [12.955, 1.215, 13.163], [8.895, 14.776, 6.002], [10.482, 8.76, 1.367], [10.088, 4.899, 3.655], [4.788, 1.824, 12.516], [6.168, 1.282, 0.647], [7.742, 7.75, 3.778], [4.615, 4.115, 1.203], [11.83, 4.283, 11.518], [6.188, 0.023, 9.631], [10.689, 1.012, 9.297], [0.279, 8.758, 6.166], [9.059, 10.637, 6.297], [5.303, 10.685, 9.041], [6.809, 1.28, 3.384], [6.636, 8.522, 1.017], [9.713, 12.137, 10.032], [11.142, 12.548, 14.107], [7.022, 8.75, 10.809], [2.235, 1.128, 5.469], [2.381, 2.774, 9.57], [14.374, 9.271, 2.632], [4.54, 12.206, 0.341], [12.398, 12.334, 7.472], [14.233, 5.087, 4.637], [3.002, 5.353, 6.535], [2.043, 14.173, 11.095], [12.95, 1.311, 5.603], [3.763, 10.037, 4.029], [0.212, 12.565, 4.14], [10.548, 3.073, 14.704], [10.985, 4.213, 7.479], [3.007, 7.33, 3.531], [4.899, 6.137, 12.55], [11.411, 12.71, 3.168], [13.229, 5.387, 0.784], [13.506, 12.109, 10.775], [11.78, 8.486, 9.749], [10.544, 1.031, 1.766], [8.061, 7.558, 8.299], [2.165, 4.197, 2.521], [8.373, 11.31, 13.998], [1.869, 11.893, 7.95], [14.657, 5.833, 8.651], [5.808, 9.986, 13.367], [7.851, 3.755, 10.328], [4.993, 13.038, 6.11], [8.895, 7.28, 12.518], [1.282, 8.474, 10.118], [6.028, 6.015, 5.114], [13.524, 9.128, 13.645], [1.199, 4.284, 13.421], [3.391, 13.868, 2.33], [0.044, 0.969, 9.707], [8.793, 4.798, 1.175], [8.806, 0.46, 12.523], [7.346, 12.169, 2.701], [4.039, 5.384, 9.104], [1.932, 8.24, 14.363], [2.519, 10.438, 11.653], [11.43, 8.013, 6.028], [5.502, 12.893, 11.449], [5.576, 8.535, 7.102], [6.005, 2.277, 7.201], [14.851, 1.246, 1.941]]}}, "run_times": ["melt and quench on a learned NEP in LAMMPS, and an anneal on PET-MAD-S 1.6, 6 runs (100 atoms): 894 to 1,059 s each on 4 vCPUs (AMD EPYC).", "r²SCAN+rVV10 relaxation in VASP, 6 runs (100 atoms): 628 to 1,205 s each on 16 vCPUs (AMD EPYC, Intel Xeon).", "a step, with no result, 4 runs: 55 to 152 s each on 16 vCPUs (AMD EPYC, Intel Xeon).", "r²SCAN+rVV10 elastic constants in VASP, 6 runs (100 atoms): 1,011 to 2,055 s each on 16 vCPUs (AMD EPYC, Intel Xeon).", "HSE06 levels in VASP, 4 runs (100 atoms): 238 to 288 s each on 16 vCPUs (AMD EPYC).", "r²SCAN optical spectrum in VASP, 4 runs (100 atoms): 468 to 748 s each on 16 vCPUs (AMD EPYC, Intel Xeon)."]}